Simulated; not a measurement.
{"formula": "La2Pt4Ge3Si", "space_group": "P-4m2", "property": "orbital make-up of the electronic states", "method": {"name": "r²SCAN, with Löwdin's projections of the states", "program": "our DFT code", "known_error": "In our tests on 61 crystals, our DFT code and VASP agreed within 0.05 eV on a centre and 1 point on a share nine times in ten, but another choice of orbitals often changes a share by 10 to 60% of itself, and typically moves a centre by 0.1 eV, or by 0.3 for an early metal's d and 0.7 for a metal's p."}, "notes": ["Our DFT code projects the states on free atoms' orbitals, made orthogonal by Löwdin's method, and our own script averages over energy, so counts and shares are approximate.", "A shell's centre is the mean energy of the middle 80% of its filled states, over all its element's atoms, and its marks are the means around their 10% and 90% points. Its count includes its share of the bonds, so a formally empty shell has one too.", "Energies are from the Fermi level, and states are counted down to −12 eV, or −17 for La 5d, Ge 4s, Ge 4p and Si 3p. A shell may have gaps between its marks, so its centre is a mean and needn't be a level. Weight in a distant band can pull a mark far out, and the centre too.", "Densities of states are of both spins, and are converged to about 5%, except beside narrow peaks and in dips. Those at the Fermi level are averaged over about 0.1 eV, so beside a steep edge they take in its tail.", "The rest of the states lies in shells that aren't named, such as most elements' outer s, or in no orbital, as between the atoms. Most metals' empty p shells aren't projected on, so their neighbours' counts and shares take in part of that weight.", "The d shell of La is wide enough to take in part of the neighbours' states, so its weight in the filled states and at the Fermi level can be too high.", "The f shell of La is empty in the free atom, so its count is mixed in from other states, and its weight in the filled states and at the Fermi level depends much on the projection.", "These states are calculated without spin–orbit coupling, which would split Pt 5d."], "values": {"filled_shells": {"La 5d": {"electrons_per_atom": 2.2, "centre_eV": -2.86, "lower_mark_eV": -8.3, "upper_mark_eV": -0.4}, "La 4f": {"electrons_per_atom": 0.2, "centre_eV": -2.25, "lower_mark_eV": -5.8, "upper_mark_eV": -0.3}, "Pt 5d": {"electrons_per_atom": 8.9, "centre_eV": -3.97, "lower_mark_eV": -5.9, "upper_mark_eV": -2.0}, "Ge 4s": {"electrons_per_atom": 1.4, "centre_eV": -9.28, "lower_mark_eV": -10.8, "upper_mark_eV": -2.9}, "Ge 4p": {"electrons_per_atom": 2.8, "centre_eV": -3.81, "lower_mark_eV": -6.4, "upper_mark_eV": -0.7}, "Si 3p": {"electrons_per_atom": 2.7, "centre_eV": -3.78, "lower_mark_eV": -7.3, "upper_mark_eV": -0.8}}, "states_at_the_fermi_level_per_eV_per_atom": 0.52, "mean_states_per_eV_per_atom_in_ranges_from_the_fermi_level": {"−1.5 to 0 eV": 0.5, "−0.3 to 0 eV": 0.46, "0 to 0.3 eV": 0.47, "0 to 1.5 eV": 0.35}, "shares_at_the_fermi_level_percent": {"La 5d": 28, "Pt 5d": 27, "Ge 4p": 26, "Si 3p": 5, "La 4f": 4, "Ge 4s": 2, "the rest": 8}, "states_at_the_fermi_level_per_eV_per_atom_of_its_element": {"La 5d": 0.73, "La 4f": 0.1, "Pt 5d": 0.35, "Ge 4s": 0.038, "Ge 4p": 0.44, "Si 3p": 0.26}}, "structure": {"cell": {"a": 4.392, "c": 9.944}, "sites": [["La", "2g", 0, 0.5, 0.256], ["Pt", "1a", 0, 0, 0], ["Pt", "1b", 0.5, 0.5, 0], ["Pt", "2g", 0, 0.5, 0.616], ["Ge", "1c", 0.5, 0.5, 0.5], ["Ge", "2g", 0, 0.5, 0.8694], ["Si", "1d", 0, 0, 0.5]], "relaxed_in": "r²SCAN", "starting_structure": "a calculated one from the Alexandria database"}, "ground_state": {"method": "r²SCAN", "program": "our DFT code", "energy_above_hull_meV_per_atom": 15, "magnetic_order": "none"}, "notes_on_the_results": {"notes": ["Within 1.5 eV of the Fermi level the density of states, per eV and atom and averaged over about 0.1 eV, is highest (0.62) at −0.50 eV. Within 1.5 eV of the Fermi level it is lowest (0.23) at +1.35 eV."]}, "run_times": {"this_property": ["Our DFT code, r²SCAN single point with density of states (10 atoms, 256 k-points, 1,575-point k-mesh for the density of states): 41 s on 16 vCPUs (AMD EPYC)."]}}